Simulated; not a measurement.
{"formula": "KAg2HfCl8", "space_group": "P-1", "property": "relaxed structure and formation energy", "method": {"name": "r²SCAN+rVV10", "program": "dft"}, "notes": ["The values with spin–orbit coupling rest on a further run, with no atom moved. All the others leave it out.", "The hull is built from a list of measured and predicted phases of these elements, in the same method. Most of those were relaxed by a learned potential and then loosely by DFT, which in a few left the potential's cell as it was.", "In our tests the cohesive energies of 22 transition metals missed by 0.4 eV per atom on average, and a compound carries its elements' errors in proportion.", "The states at the Fermi level are averaged over about 0.1 eV.", "A label such as Cl1 counts that element's sites, in the structure's order.", "The formation energy is relative to bcc K, fcc Ag, hcp Hf and Cl₂ molecules.", "Our list of phases has no other structure of this formula, so none was compared."], "caution": "Some of these results are doubtful; see the notes after them.", "values": {"formation_energy_eV_per_atom": -1.516, "energy_above_hull_meV_per_atom": 74, "cohesive_energy_eV_per_atom": 3.55, "band_gap_eV": 0.0, "states_at_fermi_level_per_eV_per_atom": 0.14, "unenhanced_sommerfeld_coefficient_mJ_per_K2_per_mol_of_atoms": 0.32, "density_g_per_cm3": 3.87, "volume_Å3_per_atom": 25.6, "magnetic_order": "none", "formation_energy_with_spin_orbit_eV_per_atom": -1.514, "band_gap_with_spin_orbit_eV": 0.0, "states_at_fermi_level_with_spin_orbit_per_eV_per_atom": 0.14, "dimensions_of_bonding": 3, "is_polar": false, "nearest_neighbours_Å": {"Ag–Cl": 2.42, "Hf–Cl": 2.42, "K–Cl": 3.04}, "neighbours": {"K": "8 Cl at 3.04 to 3.58 Å [2 more Cl at 3.99 Å]", "Ag": "5 Cl (3 at 2.42 to 2.54 and 2 at 3.05 to 3.10 Å) [1 more Cl at 3.47 Å]", "Hf": "6 Cl (2 at 2.42 and 4 at 2.47 Å) [HfCl₆ octahedron]", "Cl1": "1 Hf at 2.47 Å and 1 Ag at 2.48 Å (Hf–Cl–Ag 107°)", "Cl2 and Cl4": "1 Hf at 2.42 to 2.47 Å, 1 K at 3.04 to 3.22 Å and 1 Ag at 3.05 to 3.10 Å", "Cl3": "2 Ag at 2.42 and 2.54 Å (93° apart) and 2 K at 3.38 and 3.58 Å"}, "shortest_distances_of_other_pairs_Å": {"Ag–Ag": 3.6, "Ag–Hf": 4.0}, "lowest_mixture_of_other_formulas": [{"formula": "K2HfCl6", "space_group": "P2_1/c", "share_of_atoms": 0.375, "formation_energy_eV_per_atom": -2.324, "structure_is_from": "Alexandria"}, {"formula": "Ag3Cl5", "space_group": "C2/m", "share_of_atoms": 0.222, "formation_energy_eV_per_atom": -0.621, "structure_is_by_analogy": true}, {"formula": "HfCl4", "space_group": "P2/c", "share_of_atoms": 0.208, "formation_energy_eV_per_atom": -2.168, "structure_is_from": "the Materials Project"}, {"formula": "Ag3Cl4", "space_group": "P-1", "share_of_atoms": 0.194, "formation_energy_eV_per_atom": -0.66, "structure_is_by_analogy": true}], "energy_above_that_mixture_meV_per_atom": 74}, "structure": {"cell": {"a": 6.182, "b": 6.362, "c": 8.395, "alpha": 94.4, "beta": 111.04, "gamma": 88.26}, "sites": [["K", "1a", 0, 0, 0], ["Ag", "2i", 0.4348, 0.4571, 0.7731], ["Hf", "1b", 0, 0, 0.5], ["Cl", "2i", 0.1976, 0.3229, 0.4777], ["Cl", "2i", 0.2127, 0.8082, 0.3429], ["Cl", "2i", 0.2162, 0.4736, 0.9788], ["Cl", "2i", 0.3174, 0.927, 0.7689]], "relaxed_in": "r²SCAN+rVV10", "before_relaxation": {"source": "a calculated one from the Alexandria database", "space_group": "P-1", "cell": {"a": 6.564, "b": 6.869, "c": 8.64, "alpha": 95.23, "beta": 108.68, "gamma": 96.31}, "sites": [["K", "1a", 0, 0, 0], ["Ag", "2i", 0.4427, 0.4037, 0.7971], ["Hf", "1b", 0, 0, 0.5], ["Cl", "2i", 0.1999, 0.3349, 0.507], ["Cl", "2i", 0.211, 0.8574, 0.3451], ["Cl", "2i", 0.2165, 0.4891, 0.9821], ["Cl", "2i", 0.2766, 0.9544, 0.7606]]}}, "notes_on_the_results": {"notes": ["DFT reaches this structure both by itself and after a learned potential has taken the relaxation's first steps. No distortion of lower symmetry was looked for, except any that an order of spins or orbitals brings, so the crystal may be unstable against one.", "The crystal's relaxation moved far from the starting structure.", "Through its 5 Cl, Ag shares an edge with 1 Ag, and corners with 3 Hf. Through its 6 Cl, Hf shares corners with 6 Ag. That count leaves out K.", "No lower state came from starting with parallel or opposed spins.", "Its Fermi level lies about 0.4 eV below a gap of about 2.9 eV, with 1 hole between them for every 12 atoms.", "By the formula's charges, there are holes on its Ag or its anions, which r²SCAN+rVV10 may spread too far. So the real crystal may have moments or a gap, as most other salts with such holes do in our calculations."], "on_the_method": {"known_error": "On compounds with a large volume per atom in our tests, it missed measured formation enthalpies by 0.06 eV per atom and volumes by 1.7% on average. Its competing phases and elements may have used any of our builds. Put on one zero, their energies agreed within 0.13 meV per atom in nine of ten, but about one magnetic run in fifty ended in another state."}}, "run_times": {"relaxation_and_ground_state": ["The learned potential PET-MAD, first guess at the structure, which DFT may not use (12 atoms): 10 s on 4 vCPUs (AMD EPYC).", "r²SCAN+rVV10 single point, 12 runs: from 4 s (12 atoms, 72 k-points, light settings) to 25 s (24 atoms, 36 k-points, spin-polarised, light settings) on 16 vCPUs, summing to 2.5 min.", "r²SCAN+rVV10 relaxation, 9 runs (12 atoms): from 11 s (60 k-points, spin-polarised, 5 steps) to 1.8 min (120 k-points, spin-polarised, 15 steps) on 16 vCPUs, summing to 8.8 min.", "r²SCAN+rVV10 single point with band energies (12 atoms, 160 k-points, bands at 427 k-points): 30 s on 16 vCPUs (Intel Xeon).", "r²SCAN+rVV10 single point with density of states (12 atoms, 75 k-points, 600-point k-mesh for the density of states): 21 s on 16 vCPUs (Intel Xeon).", "r²SCAN+rVV10+SOC single point with density of states (12 atoms, 75 k-points, 600-point k-mesh for the density of states): 85 s on 16 vCPUs (Intel Xeon).", "Together these used 3.6 vCPU-hours."]}}